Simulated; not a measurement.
{"formula": "CaCrP2O7", "space_group": "P-1", "property": "surface energy and band edges", "of": {"face": "(0 0 1)", "termination": "O, with O at 0.42 Å beneath it as cut"}, "method": {"name": "r²SCAN+U (U = 1 eV on Cr) on a slab, with HSE06 for the band edges that are marked so", "program": "dft", "known_error": "Magnets with a gap are untested, and on ten faces of other crystals ionisation energies were on average 0.8 eV too low in r²SCAN and 0.4 eV off in HSE06, and up to 1.7 and 1.1 too low. No slab in those tests had a U."}, "notes": ["The slab was started in the crystal's magnetic order, and no other was tried at the face.", "The band edges are the crystal's own, and leave out the face's states in the gap.", "The moments are sizes, for each element's outermost atoms, however deep those lie. Each is within a sphere whose radius is about 0.4 of its atom's shortest bond, so a change in that bond at the face changes the value by that alone.", "The cut isn't flat, but goes round some atoms.", "The cut breaks 16.0 Ca–O (2.39 to 2.80 Å) and 5.3 Cr–O (2.42 Å) bonds per nm², for the two new faces together.", "In the slab's middle, the orbitals that have a U started from the crystal's own filling. Near its faces they went on from a thinner slab's, which had started from that too. The free atoms were slightly shaken. The outer ions' other fillings weren't searched, and one may lie lower.", "The slab is bare and stoichiometric. A learned potential (PET-OMat) chose its cut and starting positions, from which r²SCAN+U relaxed it, with its middle held. A reconstruction may have been missed.", "The remaining notes are on the crystal's structure and ground state.", "In our tests on oxides, the gap in r²SCAN with a U missed measured ones by 0.5 eV on average, and was about as often too wide as too narrow.", "r²SCAN+U can choose the wrong magnetic order, or give one to a crystal that really has none."], "caution": "Some of these results are doubtful; see the notes after them.", "structure": {"cell": {"a": 6.239, "b": 6.467, "c": 7.058, "alpha": 82.7, "beta": 88.43, "gamma": 68.1}, "sites": [["Ca", "2i", 0.2152, 0.2637, 0.3829], ["Cr", "2i", 0.2309, 0.8855, 0.836], ["P", "2i", 0.2638, 0.7747, 0.3739], ["P", "2i", 0.3319, 0.3493, 0.8822], ["O", "2i", 0.103, 0.988, 0.2534], ["O", "2i", 0.1458, 0.6207, 0.4585], ["O", "2i", 0.1639, 0.5911, 0.8713], ["O", "2i", 0.2477, 0.1986, 0.7831], ["O", "2i", 0.3865, 0.8498, 0.5186], ["O", "2i", 0.4257, 0.2486, 0.0852], ["O", "2i", 0.4479, 0.6307, 0.2345]], "relaxed_in": "r²SCAN+U (U = 1 eV on Cr)", "starting_structure": "a measured one from the Crystallography Open Database", "slab": {"atoms": 88, "thickness_A": 28.0, "surface_cell": {"a": 6.24, "b": 6.47, "gamma": 68.1}}}, "values": {"surface_energy_J_per_m2": 0.67, "ionisation_energy_eV": 5.67, "electron_affinity_eV": 3.02, "ionisation_energy_hse06_eV": 6.53, "electron_affinity_hse06_eV": 2.05, "gap_at_face_eV": 2.53, "filled_surface_states_above_valence_top_eV": 0.11, "tensile_surface_stress_averaged_over_directions_N_per_m": 1.0, "outer_atoms_move_out_from_slab_middle_A": {"O": -0.15}, "moment_within_spheres_of_topmost_atoms_μB": {"Cr": 2.98}, "their_moment_within_spheres_in_the_crystal_μB": {"Cr": 3.11}}, "ground_state": {"method": "r²SCAN+U", "program": "dft", "energy_above_hull_meV_per_atom": 15, "magnetic_order": "antiferromagnetic"}, "notes_on_the_results": {"notes": ["In HSE06 the crystal and the slab may have their open shells in different states, so its band edges are less sure.", "The surface stress isn't converged with thickness: a thinner slab gives 0.7 N/m."]}, "run_times": {"this_property": ["The learned potential PET-OMat, first guess at the structure, which DFT may not use (44 atoms): 12 s on 4 vCPUs (AMD EPYC).", "The learned potential PET-OMat, screening and relaxations of candidate slabs, 4 runs: from 2.8 min (at most 96 atoms, 1 face) to 16 min (at most 200 atoms, 12 faces) on 16 vCPUs (Intel Xeon), summing to 28 min.", "r²SCAN+U relaxation in a fixed cell, 9 runs (spin-polarised): from 1.8 min (44 atoms, 32 k-points, 7 steps) to 8.6 min (220 atoms, 3 k-points, cell with vacuum, 7 steps) on 16 vCPUs (AMD EPYC), summing to 34 min.", "r²SCAN+U single point, 12 runs (spin-polarised): from 20 s (44 atoms, 4 k-points, cell with vacuum) to 12 min (220 atoms, 8 k-points, cell with vacuum) on 16 vCPUs (AMD EPYC), summing to 27 min.", "r²SCAN+U single point with band energies, 4 runs (spin-polarised): from 19 s (44 atoms, 18 k-points, bands at 1 k-point) to 20 min (220 atoms, 8 k-points, bands at 11 k-points, cell with vacuum) on 16 vCPUs (AMD EPYC), summing to 34 min.", "HSE06 single point with band energies (44 atoms, 18 k-points, bands at 1 k-point, spin-polarised): 77 s on 32 vCPUs (AMD EPYC).", "HSE06 single point, 2 runs (2 k-points, spin-polarised, cell with vacuum): 19 min (88 atoms) and 3.4 h (132 atoms) on 32 vCPUs.", "HSE06 single point (44 atoms, 4 k-points, spin-polarised, cell with vacuum): 16 min on 16 vCPUs (AMD EPYC).", "Together these used 159 vCPU-hours.", "These runs were for 3 cuts of its faces together."]}}